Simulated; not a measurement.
{"title": "A matched pair for the selective deposition of HfO₂: HfCp(NMe₂)₃, with Si(nBu)(OH)₃ as the inhibitor, on Cu(111) and on HfO₂", "precursor": "HfCp(NMe₂)₃ [(cyclopentadienyl)tris(dimethylamido)hafnium]", "inhibitor": "Si(nBu)(OH)₃ [butyltrihydroxysilane]", "co-reactant": "H₂O [water]", "series": ["Selective deposition: HfCp(NMe₂)₃ [(cyclopentadienyl)tris(dimethylamido)hafnium], after each inhibitor, on two surfaces. The first is bare Cu(111), and the second is amorphous HfO₂ with 6.7 OH per nm²"], "method": "Plane-wave PAW DFT, on periodic slabs. Learned potentials quenched any glass and proposed the poses and paths, and r²SCAN+rVV10 refined the lowest, so it gives the structures, bond lengths and charges. The other functionals' energies are single points on those structures, with hybrids only where the slab has a gap. A lower pose or path may exist, and only a few sorts of first reaction were searched. On a layer those were up to three sorts at what is left of the surface, and one attack on the inhibitor.", "known_errors": "Such calculations failed our test of whether they predict a measured selectivity. A kinetic rule, which we fixed beforehand, turned their energies into a call of growth on one surface, on the other, or with no selectivity. It was right for 22 of 50 published cases (44%), where always saying “no selectivity” is right for 25. Of the 25 selective cases it got 6 and had 3 backwards, and it called 9 of the other 25 selective. Where all the functionals agreed it was right for 19 of 38. On 24 further cases it got 11, as does that same guess. This tests the slabs, the energies and that rule together, and says nothing of any one energy's accuracy. The simpler comparisons of rates that are given here weren't tested themselves, and neither they nor the methods' agreement should be read as a forecast of whether or where a film grows. Each surface is one small, ideal patch, which is taken to stay as it is. A rate is that of the most reactive site that was found, however scarce, so a face with few such sites can seem as reactive as one with many. Steps, grain boundaries, dirt, later reactions, the precursor's decomposition in the gas and the growth of nuclei are left out, so a ratio of first steps' rates isn't a film's selectivity. This method's transition states missed our check against measurements: r²SCAN+rVV10 put 18 of 19, mostly of small molecules on silicon and metals, lower against the gas than experiments do, and was off by 0.38 eV on average (76% of their mean size, or 3.7 decades in a rate at 250 °C), and rev-vdW-DF2 by 0.30 eV (59%). A second check judged r²SCAN+rVV10's mean errors by pass marks that we fixed beforehand. Its measurements are mostly of small molecules, and its desorptions mostly of weakly bound ones, near 200 K. The 55 free-energy barriers to desorption from metals were 22% off, mostly too high, which passes, but is no better than guessing one value for all (rev-vdW-DF2 was 30% off, mostly too low, and misses). Without Au and Ag r²SCAN+rVV10's error is 32%, which would miss. The 31 on bare oxides and graphite were 18% off, which passes (rev-vdW-DF2 was 29% off, and misses). The 20 prefactors of desorption were 1.5 decades off, mostly too high, which only just passes, but is no better than guessing one value for all. The 16 free-energy barriers to a first reaction on metals were 26% off, mostly too low, which misses (rev-vdW-DF2 was 26% off, mostly too low, and misses). The 14 free-energy barriers to a layer's decomposition on metals were 51% off, mostly too high, which misses, and is no better than guessing one value for all (rev-vdW-DF2 was 50% off, and misses). The worst was four times too high, in a perfect layer that left its fragments no free site, and 3 more layers gave no value. The 10 chances that a precursor reacts at a collision were 4.2 decades off, too high in 8, which misses, and is no better than guessing one value for all (rev-vdW-DF2 was 4.0 decades off, too high in 8, and misses). About half of those references are our estimates from the dose that saturates a face, whereas the calculation is for its best site. The 12 chances that H₂ or CH₄ reacts at a collision with a metal were 1.6 decades off, too high in 12, which passes (rev-vdW-DF2 was 1.0 decades off, too high in 10, and passes). The 43 full layers' densities were 27% off, which misses. On metals the outcome was right for 42 of 43 molecules that react on heating, and 18 of 27 that leave whole, which misses. Another 5 of its slowest cases hadn't ended. No rate was checked for a precursor of Mo, Ru or Hf, on a native oxide, or for any precursor on a layer.", "definitions": "Energies are electronic ones, in eV, with no zero-point term. A binding energy, a top and a reaction energy count from the surface and the molecule apart, and are negative where they lie lower. A reaction's top is its highest saddle, or what stands in for one, and its products may lie higher still. Its barrier is that top above the whole molecule's bound state, as it's given. No barrier was searched between that state and the gas or a path's start, so the desorption barrier is taken as the binding's size. A reaction's values are those of the site where its path was followed, and its product may lie lower at another. A table of the fastest reaction's rates takes each method's own fastest at each temperature. But on a layer each reaction's way in from the gas was followed too, and gives the top where it's the harder step. A layer's loss counts from the intact layer, with any co-reactant apart. It's that of one of the better-held molecules, so a weaker one may go sooner, and the last ones later. A method that has no value for it is given r²SCAN+rVV10's in the fates. Those and the uptakes are a freshly dosed layer's, before any co-reactant. A star marks what is bound to the surface, and ·H a molecule or ligand that has taken up a hydrogen.", "rates": {"about": "Rates are by transition-state theory, from each named method's energies on r²SCAN+rVV10's structures, with a value for each temperature. The spread is the range of the methods' logarithms. rev-vdW-DF2 and optB88-vdW are close kin, so their agreement shows little. Gases are ideal, with their translation, rigid rotation, symmetry number and spin. Calculated vibrations are r²SCAN+rVV10's harmonic ones, of the whole molecule and of the surface's light atoms that it engages. A small imaginary one counts as real, and any under 50 cm⁻¹ is raised to that. Estimated vibrations come from a rule of ours, which turns a gas's rigid motions into soft vibrations and is fitted to calculated ones, so their prefactors are only typical ones. On 919 calculated states, most of them outside that fit, it misses the free energy's thermal part by 12% on average (about 13-fold in a rate at 280 °C), and by far more with bulky ligands, so it's shifted to match a like calculated state where there is one. For a bulky precursor that is bonded or reacting on an insulator's layer, that shift instead comes from fits of ours to how tightly its structure is held, made on about 4,000 calculated states. With each face left out in turn, they miss those states' thermal part by 5% on average (about threefold in a rate at 250 °C). They're less sure in the most crowded states, and at a top that is no saddle. On a conductor's layer the same fits are used, and are less sure, since they were made on insulators. They're corrected there by half of their mean miss on the clean face, for that precursor or else for others. Every site is taken to cover 0.2 nm², to match the calculated one, to ignore its neighbours and to trap each molecule that strikes it while it's empty. Desorption follows from that by detailed balance. “At once” marks a constant over kT/h, about 10¹³ s⁻¹, where this theory fails and no spread is given. A reaction's rate is how fast an unreacted site is converted for good, if that were its only reaction. A product can fall back until its by-product leaves, or until a further step uses it up, which is assumed to take a second. Only the time that a site spends unreacted is counted, so a rate can exceed that step's. A layer's group that leaves as a molecule counts as lost only once it's in the gas. An H atom that splits off an arriving molecule on a metal is assumed not to return. The rate includes the wait for a molecule, so it can't exceed the collisions, and methods that all reach that limit may still differ on the barrier. Tunnelling, other conformers and a weakly bound molecule's free gliding are left out, so the spread isn't the whole error. These are single steps on an ideal face, and not rates of growth.", "celsius": [150, 250, 350], "pressures_Pa": {"precursor": 10, "inhibitor": 100, "co-reactant": 100}}, "surfaces": {"Cu(111)": {"is": "bare Cu(111)", "work_function_eV": {"r²SCAN+rVV10": 4.93}}, "HfO₂": {"is": "amorphous HfO₂ with 6.7 OH per nm²", "note": "This is one patch of 1.2 nm² of one glass, whose sites differ from each other and from other patches'.", "slab's_band_edges_from_the_vacuum_eV": {"r²SCAN+rVV10": {"highest_filled": -5.69, "lowest_empty": -1.4}, "HSE06-D3(BJ)": {"highest_filled": -6.39, "lowest_empty": -1.07}}}}, "precursor_on_the_clean_surfaces": {"Cu(111)": {"cell": "0.88 nm², 64 atoms before the gas, 4×4 k-points and 510 eV", "doubts": ["Some of these results are doubtful; see the notes after them."], "whole_molecule": {"held_by": "3 bonds between its N and the face's Cu and 3 bonds between its Hf and the face's Cu", "shortest_distances_Å": {"its N to the face's Cu": 2.24, "its Hf to the face's Cu": 3.09}, "its_most_stretched_bond": "Hf–N, by 4%", "bader_charge_of_the_bound_molecule_e": 0.0, "binding_energy_eV": {"r²SCAN+rVV10": -1.37, "rev-vdW-DF2": -0.8, "optB88-vdW": -1.01, "spread": "0.57 eV (42%)"}, "vibrations": "calculated", "desorption": {"log10_prefactor_per_second_at_250_C": 21.4, "log10_rate_constant_per_second": {"r²SCAN+rVV10": [5.9, 8.9, 10.8], "rev-vdW-DF2": [12.6, "at once", "at once"], "optB88-vdW": [10.1, 12.3, "at once"], "spread": [6.7, null, null]}}}, "fastest_reaction_by_r²SCAN+rVV10_at_250_C": {"equation": "HfCp(NMe₂)₃ → C₁₁H₂₂HfN₃* + H*, by C–H scission", "doubts": ["Some of these results are doubtful; see the notes after them."], "sort": "scission of one of its C–H bonds", "lengths_at_its_top_Å": {"C–H, parting": 1.83}, "bader_charge_of_the_gas's_atoms_at_its_end_e": 0.03, "reaction_energy_eV": {"r²SCAN+rVV10": -0.87, "rev-vdW-DF2": -0.5, "optB88-vdW": -0.7, "spread": "0.37 eV (43%)"}, "vibrations": "calculated", "log10_prefactor_per_second_at_250_C": 15.0, "notes_on_the_results": {"doubts": ["By r²SCAN+rVV10 at 250 °C its H could return within a second, so its rate holds only if that H is carried off."]}}, "other_reactions": [{"equation": "HfCp(NMe₂)₃ → Hf(C₅H₅)(NMe₂)₂* + NMe₂*", "doubts": ["Some of these results are doubtful; see the notes after them."], "r²SCAN+rVV10": {"reaction_energy_eV": -1.3}, "notes_on_the_results": {"doubts": ["At 250 °C its product mostly falls back.", "On its path the molecule comes near its periodic image, so the values include that contact."]}}, {"equation": "HfCp(NMe₂)₃ → Hf(NMe₂)₃* + C₅H₅*", "doubts": ["Some of these results are doubtful; see the notes after them."], "r²SCAN+rVV10": {"reaction_energy_eV": -1.75}, "notes_on_the_results": {"doubts": ["Another proposed path, which might be lower, came to nothing in DFT.", "On its path the molecule comes near its periodic image, so the values include that contact.", "Its reaction energy is that of a lower form of the product, to which no way was calculated."]}}], "notes_on_the_results": {"doubts": ["The bound molecule comes within 2.3 Å of its periodic image, so its energy includes that contact."]}}, "HfO₂": {"cell": "1.19 nm², 105 atoms before the gas, 1×1 k-points and 540 eV", "doubts": ["Some of these results are doubtful; see the notes after them."], "whole_molecule": {"held_by": "1 bond between its Hf and the face's O, 1 bond between its N and the face's Hf and 1 hydrogen bond between its N and the face's H", "shortest_distances_Å": {"its Hf to the face's O": 2.12, "its N to the face's Hf": 2.43, "its N to the face's H": 1.7}, "its_most_stretched_bond": "Hf–N, by 14%", "bader_charge_of_the_bound_molecule_e": 0.07, "binding_energy_eV": {"r²SCAN+rVV10": -1.75, "rev-vdW-DF2": -1.42, "optB88-vdW": -1.76, "HSE06-D3(BJ)": -1.78, "ωB97M-V": -1.88, "spread": "0.46 eV (26%)"}, "vibrations": "calculated"}, "fastest_reaction_by_r²SCAN+rVV10_at_250_C": {"equation": "O–H* + HfCp(NMe₂)₃ → O–Hf(C₅H₅)(NMe₂)₂* + HNMe₂", "doubts": ["Some of these results are doubtful; see the notes after them."], "sort": "exchange of its NMe₂ with the face's O–H", "lengths_at_its_top_Å": {"O–H, parting": 1.12, "H–N, forming": 1.45, "Hf–O, forming": 2.11}, "reaction_energy_with_the_by_product_in_the_gas_eV": {"r²SCAN+rVV10": -1.68, "rev-vdW-DF2": -1.4, "optB88-vdW": -1.63, "HSE06-D3(BJ)": -1.87, "ωB97M-V": -1.83, "spread": "0.47 eV (28%)"}, "the_same_with_the_product_settled_to_a_lower_form_which_the_rates_do_not_use_eV": {"r²SCAN+rVV10": -1.89, "rev-vdW-DF2": -1.62, "optB88-vdW": -1.85, "HSE06-D3(BJ)": -2.09, "ωB97M-V": -2.02, "spread": "0.47 eV (25%)"}, "desorption_barrier_of_the_by_product_eV": {"r²SCAN+rVV10": 0.79, "rev-vdW-DF2": 0.63, "optB88-vdW": 0.79, "HSE06-D3(BJ)": 0.6, "ωB97M-V": 0.87, "spread": "0.27 eV (34%)"}, "vibrations": "calculated", "log10_prefactor_per_second_at_250_C": 12.5, "notes_on_the_results": {"doubts": ["Another proposed path, which might be lower, came to nothing in DFT."]}}, "other_reactions": [{"equation": "HfCp(NMe₂)₃ → Hf(C₅H₅)(NMe₂)₂* + NMe₂*", "doubts": ["Some of these results are doubtful; see the notes after them."], "r²SCAN+rVV10": {"reaction_energy_eV": -1.46}, "notes_on_the_results": {"doubts": ["No barrier was found.", "At 250 °C its product mostly falls back.", "Its path starts from a shallow minimum 1.08 eV above the bound molecule in r²SCAN+rVV10, so a molecule that has settled needs at least that much.", "On its path the molecule comes near its periodic image, so the values include that contact.", "Its reaction energy is that of a lower form of the product, to which no way was calculated."]}}, {"equation": "O–H* + HfCp(NMe₂)₃ → O–Hf(NMe₂)₃* + CpH", "doubts": ["Some of these results are doubtful; see the notes after them."], "r²SCAN+rVV10": {"reaction_energy_with_the_by_product_in_the_gas_eV": -0.36, "the_same_with_the_product_settled_to_a_lower_form_which_the_rates_do_not_use_eV": -1.19}, "notes_on_the_results": {"doubts": ["On its path the molecule comes near its periodic image, so the values include that contact."]}}], "notes_on_the_results": {"doubts": ["The face has rearranged under the bound molecule, in that 1 of its Hf–O bonds parted. The binding includes that, and no barrier to it was searched for."]}}}, "inhibitor_on_the_clean_surfaces": {"Cu(111)": {"cell": "0.88 nm², 64 atoms before the gas, 4×4 k-points and 540 eV", "doubts": ["Some of these results are doubtful; see the notes after them."], "whole_molecule": {"held_by": "1 bond between its O and the face's Cu", "shortest_distances_Å": {"its O to the face's Cu": 2.18}, "bader_charge_of_the_bound_molecule_e": -0.07, "binding_energy_eV": {"r²SCAN+rVV10": -1.12, "rev-vdW-DF2": -0.82, "optB88-vdW": -0.99, "spread": "0.30 eV (27%)"}, "vibrations": "calculated", "desorption": {"log10_prefactor_per_second_at_250_C": 18.1, "log10_rate_constant_per_second": {"r²SCAN+rVV10": [5.4, 7.9, 9.5], "rev-vdW-DF2": [9.0, 10.7, 11.9], "optB88-vdW": [6.9, 9.1, 10.5], "spread": [3.6, 2.8, 2.4]}}}, "fastest_reaction_by_r²SCAN+rVV10_at_250_C": {"equation": "Si(nBu)(OH)₃ → C₄H₁₁O₃Si* + H*, by O–H scission", "doubts": ["Some of these results are doubtful; see the notes after them."], "sort": "scission of its O–H bond", "lengths_at_its_top_Å": {"O–H, parting": 1.44}, "bader_charge_of_the_gas's_atoms_at_its_end_e": -0.98, "vibrations": "calculated", "log10_prefactor_per_second_at_250_C": 12.4, "notes_on_the_results": {"doubts": ["By r²SCAN+rVV10 at 250 °C its H could return within a second, so its rate holds only if that H is carried off.", "On its path the molecule comes near its periodic image, so the values include that contact."]}}, "other_reactions": [{"equation": "Si(nBu)(OH)₃ → Si(nBu)(OH)₂* + OH*", "doubts": ["Some of these results are doubtful; see the notes after them."], "notes_on_the_results": {"doubts": ["At 250 °C its product mostly falls back.", "Its reaction energy is that of a lower form of the product, to which no way was calculated."]}}, {"equation": "Si(nBu)(OH)₃ → C₄H₁₁O₃Si* + H*, by C–H scission", "doubts": ["Some of these results are doubtful; see the notes after them."], "notes_on_the_results": {"doubts": ["On its path the molecule comes near its periodic image, so the values include that contact.", "Its reaction energy is that of a lower form of the product, to which no way was calculated."]}}], "notes_on_the_results": {"doubts": ["The bound molecule comes within 2.8 Å of its periodic image, so its energy includes that contact."]}}, "HfO₂": {"cell": "1.19 nm², 105 atoms before the gas, 1×1 k-points and 540 eV", "whole_molecule": {"held_by": "1 bond between its O and the face's Hf, 3 hydrogen bonds between its H and the face's O and 1 hydrogen bond between its O and the face's H", "shortest_distances_Å": {"its O to the face's Hf": 2.37, "its H to the face's O": 1.63, "its O to the face's H": 2.23}, "its_most_stretched_bond": "O–H, by 4%", "bader_charge_of_the_bound_molecule_e": -0.03, "binding_energy_eV": {"r²SCAN+rVV10": -1.96, "rev-vdW-DF2": -1.64, "optB88-vdW": -1.92, "HSE06-D3(BJ)": -2.01, "ωB97M-V": -1.97, "spread": "0.37 eV (19%)"}, "vibrations": "calculated", "desorption": {"log10_prefactor_per_second_at_250_C": 20.5, "log10_rate_constant_per_second": {"r²SCAN+rVV10": [-1.9, 2.4], "rev-vdW-DF2": [1.9, 5.5, 7.9], "optB88-vdW": [-1.4, 2.8, 5.7], "HSE06-D3(BJ)": [-2.4, 2.0, 4.9], "ωB97M-V": [-1.9, 2.4]}}}, "fastest_reaction_by_r²SCAN+rVV10_at_250_C": {"equation": "OH* + Si(nBu)(OH)₃ → C₄H₁₁O₃Si* + H₂O", "sort": "condensation of its O–H with the face's O–H group", "lengths_at_its_top_Å": {"O–H, parting": 1.09, "H–O, forming": 1.37, "Hf–O, forming": 2.26}, "reaction_energy_with_the_by_product_in_the_gas_eV": {"r²SCAN+rVV10": -1.0, "rev-vdW-DF2": -0.78, "optB88-vdW": -1.02, "HSE06-D3(BJ)": -1.18, "ωB97M-V": -1.1, "spread": "0.40 eV (40%)"}, "desorption_barrier_of_the_by_product_eV": {"r²SCAN+rVV10": 1.08, "rev-vdW-DF2": 0.91, "optB88-vdW": 1.0, "HSE06-D3(BJ)": 0.95, "ωB97M-V": 1.1, "spread": "0.19 eV (18%)"}, "vibrations": "calculated and estimated", "log10_prefactor_per_second_at_250_C": 12.8, "notes_on_the_results": {"doubts": ["A path with a saddle 0.31 eV lower was passed over, for its poorer product or its other stages."]}}, "other_reactions": [{"equation": "Si(nBu)(OH)₃ → C₄H₁₁O₃Si* + H*, by O–H scission", "doubts": ["Some of these results are doubtful; see the notes after them."], "notes_on_the_results": {"doubts": ["At 250 °C its product mostly falls back.", "Its product is only a shoulder just past the saddle, and no settled form of it was found."]}}, {"equation": "Si(nBu)(OH)₃ → Si(nBu)(OH)₂* + OH*", "notes_on_the_results": {"doubts": ["At 250 °C its product mostly falls back."]}}]}}, "inhibitor_layers": {"Cu(111)": {"form": "a layer of SiC₄H₁₁O₃ from Si(nBu)(OH)₃, held by O–Cu bonds (Si(nBu)(OH)₃ → SiC₄H₁₁O₃* + ½ H₂)", "molecules_in_the_cell": 8, "molecules_per_nm2": 5.4, "height_Å": 8.9, "bonds_to_the_face": {"O–Cu": {"for_each_molecule": 2.4, "mean_Å": 2.07}}, "share_of_the_face_hidden_from_above": 1.0, "widest_opening_from_above_Å": 0.0, "widest_opening_with_one_missing_Å": 2.2, "energy_of_adding_the_first_eV": {"r²SCAN+rVV10": -1.2, "rev-vdW-DF2": -0.73, "optB88-vdW": -0.9, "spread": "0.47 eV (39%)"}, "loss_by_heat": {"doubts": ["Some of these results are doubtful; see the notes after them."], "vibrations": "calculated and estimated", "log10_rate_of_crossing_its_top_per_molecule_per_second": {"r²SCAN+rVV10": [-21.0, -14.4, -9.9], "rev-vdW-DF2": [-20.4, -13.9, -9.4], "optB88-vdW": [-20.7, -14.2, -9.7], "spread": [0.6, 0.5, 0.5]}, "notes_on_the_results": {"doubts": ["By r²SCAN+rVV10 at 250 °C its product mostly falls back, so its rate of crossing is an upper limit on its decomposing by this path.", "In C₄H₁₁O₃Si* → C₄H₉* + H₂O₃Si* nothing was followed to the gas. Its products lie where the path ended, which may be far above their lowest places. So the molecule may decompose nearly as fast as it crosses that top."]}}, "loss_by_H₂O": {"equation": "C₄H₁₁O₃Si* + H₂O → Si(nBu)(OH)₃ + OH*", "doubts": ["Some of these results are doubtful; see the notes after them."], "note": "In r²SCAN+rVV10 its top is crossed far faster than this, and the rate is set by the escape of what leaves.", "vibrations": "calculated", "notes_on_the_results": {"doubts": ["Another proposed path, which might be lower, came to nothing in DFT.", "This is of H₂O's binding. No bound state of the whole molecule was found."]}}}, "HfO₂": {"form": "a layer of SiC₄H₁₁O₃ from Si(nBu)(OH)₃, held by O–Hf bonds, in place of some of the face's OH (Si(nBu)(OH)₃ + OH* → SiC₄H₁₁O₃* + H₂O)", "doubts": ["Some of these results are doubtful; see the notes after them."], "molecules_in_the_cell": 5, "molecules_per_nm2": 4.2, "height_Å": 6.1, "bonds_to_the_face": {"O–Hf": {"for_each_molecule": 2.0, "mean_Å": 2.17}, "Si–Hf": {"for_each_molecule": 0.2, "mean_Å": 2.92}}, "hydrogen_bonds": {"the face's O–H to its O": {"for_each_molecule": 0.4, "mean_Å": 1.78}, "its O–H to the face's O": {"for_each_molecule": 0.4, "mean_Å": 1.8}}, "share_of_the_face_hidden_from_above": 0.99, "widest_opening_from_above_Å": 0.8, "widest_opening_with_one_missing_Å": 1.8, "face's_protons_left_in_the_cell": {"O–H": 4}, "energy_of_adding_the_first_eV": {"r²SCAN+rVV10": -1.54, "rev-vdW-DF2": -1.24, "optB88-vdW": -1.45, "HSE06-D3(BJ)": -1.78, "ωB97M-V": -1.5, "spread": "0.54 eV (35%)"}, "loss_by_heat": {"equation": "C₄H₁₁O₃Si* + H* → Si(nBu)(OH)₃", "doubts": ["Some of these results are doubtful; see the notes after them."], "note": "In r²SCAN+rVV10 its top is crossed far faster than this, and the rate is set by the escape of what leaves.", "reaction_energy_with_the_by_product_adsorbed_eV": {"rev-vdW-DF2": 0.21, "optB88-vdW": 0.22, "HSE06-D3(BJ)": 0.31, "ωB97M-V": 0.32}, "reaction_energy_with_the_by_product_in_the_gas_eV": {"r²SCAN+rVV10": 2.53, "rev-vdW-DF2": 2.13, "optB88-vdW": 2.51, "HSE06-D3(BJ)": 2.44, "ωB97M-V": 2.7, "spread": "0.57 eV (23%)"}, "vibrations": "calculated", "log10_rate_per_molecule_per_second": {"r²SCAN+rVV10": [-7.6, -2.0, 1.7], "rev-vdW-DF2": [-2.9, 1.8, 4.9], "optB88-vdW": [-7.3, -1.8, 1.9], "HSE06-D3(BJ)": [-6.5, -1.2, 2.4], "ωB97M-V": [-9.5, -3.6, 0.4], "spread": [6.6, 5.4, 4.5]}, "notes_on_the_results": {"doubts": ["The layer is crowded, in that its weakest molecule gains 1.0 eV less than a lone one in r²SCAN+rVV10. Any one molecule's loss can relieve that, so a fast loss may only thin the layer."]}}, "loss_by_H₂O": {"equation": "C₄H₁₁O₃Si* + H₂O → Si(nBu)(OH)₃ + OH*", "doubts": ["Some of these results are doubtful; see the notes after them."], "vibrations": "calculated", "notes_on_the_results": {"doubts": ["Another proposed path, which might be lower, came to nothing in DFT.", "A stretch of its way has no located saddle, and a higher one may lie there.", "The layer is crowded, in that its weakest molecule gains 1.0 eV less than a lone one in r²SCAN+rVV10. Any one molecule's loss can relieve that, so a fast loss may only thin the layer."]}}, "notes_on_the_results": {"doubts": ["A proton moved as the first molecule relaxed, so that its energy is that of SiC₄H₁₀O₃, and not quite its equation's."]}}}, "precursor_on_a_full_layer": {"Cu(111)": {"cell": "1.48 nm², with 260 atoms in the slab and its layer, 2×2 k-points and a cutoff of 540 eV", "not_searched": ["The clean face's reaction HfCp(NMe₂)₃ → Hf(NMe₂)₃* + C₅H₅* wasn't searched here."], "whole_molecule": {"held_by": "no bond or hydrogen bond, going by distances", "shortest_distances_Å": {"its Hf to an inhibitor's H": 3.19}, "height_of_its_Hf_above_the_undisturbed_layer's_highest_heavy_atom_Å": 3.7, "bader_charge_of_the_bound_molecule_e": 0.01, "binding_energy_eV": {"r²SCAN+rVV10": -0.58, "rev-vdW-DF2": -0.48, "optB88-vdW": -0.75, "spread": "0.27 eV (47%)"}, "vibrations": "estimated", "desorption": {"log10_rate_constant_per_second": {"r²SCAN+rVV10": ["at once", "at once", "at once"], "rev-vdW-DF2": ["at once", "at once", "at once"], "optB88-vdW": [11.5, 12.9, "at once"]}}}, "notes_on_the_results": {"doubts": ["The search met a form of the layer that lies 0.34 eV below the one that it was given, and its energies count from that."]}}, "HfO₂": {"note": "These take the layer as given, though r²SCAN+rVV10 doesn't show it to stay at 350 °C.", "cell": "1.19 nm², with 190 atoms in the slab and its layer, 1×1 k-points and a cutoff of 540 eV", "not_searched": ["The clean face's reaction O–H* + HfCp(NMe₂)₃ → O–Hf(NMe₂)₃* + CpH wasn't searched here.", "The clean face's reaction HfCp(NMe₂)₃ → Hf(C₅H₅)(NMe₂)₂* + NMe₂* wasn't searched here."], "whole_molecule": {"held_by": "no bond or hydrogen bond, going by distances", "shortest_distances_Å": {"its H to an inhibitor's H": 2.06}, "height_of_its_Hf_above_the_undisturbed_layer's_highest_heavy_atom_Å": 0.8, "bader_charge_of_the_bound_molecule_e": 0.03, "binding_energy_eV": {"r²SCAN+rVV10": -0.99, "rev-vdW-DF2": -0.89, "optB88-vdW": -1.34, "HSE06-D3(BJ)": -0.98, "ωB97M-V": -1.18, "spread": "0.45 eV (45%)"}, "vibrations": "estimated", "desorption": {"log10_prefactor_per_second_at_250_C": 19.1, "log10_rate_constant_per_second": {"r²SCAN+rVV10": [8.6, 10.7, 12.0], "rev-vdW-DF2": [9.8, 11.6, 12.8], "optB88-vdW": [4.5, 7.3, 9.2], "HSE06-D3(BJ)": [8.8, 10.8, 12.1], "ωB97M-V": [6.4, 8.9, 10.5], "spread": [4.3, 3.6]}}}, "notes_on_the_results": {"doubts": ["The search met a form of the layer that lies 0.22 eV below the one that it was given, and its energies count from that.", "The search took the layer to a still lower form. Relaxed alone in r²SCAN+rVV10, it lies 0.21 eV lower for the bound precursor, and that energy counts from it. No barrier to the layer's change was calculated."]}}}, "precursor_on_a_layer_with_one_molecule_missing": {"Cu(111)": {"cell": "1.48 nm², with 241 atoms in the slab and its layer, 2×2 k-points and a cutoff of 540 eV", "not_searched": ["The clean face's reaction HfCp(NMe₂)₃ → Hf(NMe₂)₃* + C₅H₅* wasn't searched here."], "whole_molecule": {"held_by": "no bond or hydrogen bond, going by distances", "shortest_distances_Å": {"its Hf to an inhibitor's H": 3.18}, "height_of_its_Hf_above_the_undisturbed_layer's_highest_heavy_atom_Å": 3.6, "bader_charge_of_the_bound_molecule_e": 0.01, "binding_energy_eV": {"r²SCAN+rVV10": -0.58, "rev-vdW-DF2": -0.5, "optB88-vdW": -0.78, "spread": "0.28 eV (48%)"}, "vibrations": "estimated", "desorption": {"log10_rate_constant_per_second": {"r²SCAN+rVV10": ["at once", "at once", "at once"], "rev-vdW-DF2": ["at once", "at once", "at once"], "optB88-vdW": [11.2, 12.7, "at once"]}}}, "notes_on_the_results": {"doubts": ["The search met a form of the layer that lies 0.90 eV below the one that it was given, and its energies count from that."]}}, "HfO₂": {"note": "These take the layer as given, though r²SCAN+rVV10 doesn't show it to stay at 350 °C.", "cell": "1.19 nm², with 173 atoms in the slab and its layer, 1×1 k-points and a cutoff of 540 eV", "doubts": ["Some of these results are doubtful; see the notes after them."], "not_searched": ["The clean face's reaction O–H* + HfCp(NMe₂)₃ → O–Hf(NMe₂)₃* + CpH wasn't searched here.", "The clean face's reaction HfCp(NMe₂)₃ → Hf(C₅H₅)(NMe₂)₂* + NMe₂* wasn't searched here."], "whole_molecule": {"held_by": "no bond or hydrogen bond, going by distances", "shortest_distances_Å": {"its C to an inhibitor's H": 2.31}, "height_of_its_Hf_above_the_undisturbed_layer's_highest_heavy_atom_Å": 1.3, "bader_charge_of_the_bound_molecule_e": 0.02, "binding_energy_eV": {"r²SCAN+rVV10": -0.93, "rev-vdW-DF2": -0.78, "optB88-vdW": -1.14, "HSE06-D3(BJ)": -0.91, "ωB97M-V": -1.09, "spread": "0.36 eV (39%)"}, "vibrations": "estimated", "desorption": {"log10_prefactor_per_second_at_250_C": 19.1, "log10_rate_constant_per_second": {"r²SCAN+rVV10": [9.3, 11.2, 12.5], "rev-vdW-DF2": [11.2, 12.7, "at once"], "optB88-vdW": [6.8, 9.2, 10.8], "HSE06-D3(BJ)": [9.5, 11.4, 12.6], "ωB97M-V": [7.5, 9.7, 11.2], "spread": [4.4, 3.5, null]}}}, "notes_on_the_results": {"doubts": ["The search met a form of the layer that lies 0.40 eV below the one that it was given, and its energies count from that.", "Other bonds changed too, or an inhibitor was pushed up, and the energies include that."]}}}, "comparison": {"about": "These are calculated steps on ideal slabs, and no forecast of whether or where a film grows, even where the methods agree. A rule that we built on such steps called 22 of 50 published cases of selective deposition rightly (44%), where always saying “no selectivity” gets 25. What follows comes from the same states as the rates above. The precursor's uptake is how often an empty site gains it for at least a second. Where the bound molecule stays that long, every collision is assumed to count, less any that a calculated saddle before that state turns back. Otherwise it's the collisions times the chance of its likeliest reaction that leaves its central atom there. It has a range where a product can fall back or carry that atom off, or where the whole molecule, if it ignored its neighbours, would fill most sites but leaves within a second, as the further step that uses that state up takes a second or no time. Where r²SCAN+rVV10 has a by-product leave within that second, its calculated exit is the further step, and gives no range. By our own criterion the inhibitor stays where a lone molecule takes the layer's form within 100 s at 100 Pa, and then can't return to the gas within a second. A form that loses an H to a metal, or an acidic one to a bare metallic nitride's N or a metal's adsorbed O (whose hop to the metal is assumed), stays instead unless it's over 0.2 eV uphill in free energy, with that H adsorbed or gone as H₂ at 0.1 Pa, and always where we lack the H's energy. The layer is then taken to be complete, unless heat removes one of its molecules, or takes one over the top of a scission on a metal (other than a β hydrogen's), within a second, which may only thin it, and the precursor then has no rate. Nor has it where a form that wouldn't last crosses such a top, or loses one of two fragments other than H, sooner than it returns to the gas. Otherwise, where no form stays the surface is taken to be clean, though a few molecules may still break there, and where only another form does, whose layer wasn't calculated, the precursor has no rate. A layer is full by our own cut-off on what a further molecule gains, and a missing molecule's site is as it was before the inhibitor came. Further bonds, cross-links and reactions of a molecule's leftover ligands are left out, and only a few sorts of loss were searched. A form that has given off a by-product is assumed not to return, though on a hydroxylated oxide it might, by taking a neighbouring OH's proton.", "the_inhibitor's_fate": {"Cu(111)": {"r²SCAN+rVV10": ["stays", "stays", "stays"], "rev-vdW-DF2": ["stays", "stays", "stays"], "optB88-vdW": ["stays", "stays", "stays"]}, "HfO₂": {"r²SCAN+rVV10": ["stays", "stays", "thins or decomposes"], "rev-vdW-DF2": ["stays", "thins or decomposes", "thins or decomposes"], "optB88-vdW": ["stays", "stays", "thins or decomposes"], "HSE06-D3(BJ)": ["stays", "stays", "thins or decomposes"], "ωB97M-V": ["stays", "stays", "thins or decomposes"]}}, "log10_of_the_precursor's_uptake_on_Cu(111)_over_that_on_HfO₂": {"without the inhibitor": {"r²SCAN+rVV10": [0.0, -0.1, -0.8], "rev-vdW-DF2": [-1.6, -2.5, -2.8], "optB88-vdW": [-0.1, -0.8, -1.6], "spread": [1.6, 2.4, 2.0]}}, "at_250_C": {"without the inhibitor": "By r²SCAN+rVV10, on Cu(111) the precursor is taken up by reacting (HfCp(NMe₂)₃ → C₁₁H₂₂HfN₃* + H*, by C–H scission), at about 10^4 s⁻¹. On Cu(111) that holds only if the H that it loses doesn't return, which is unlikely unless it reacts further, as the step is uphill in free energy even with that H gone as H₂. On HfO₂ the precursor is taken up by reacting (O–H* + HfCp(NMe₂)₃ → O–Hf(C₅H₅)(NMe₂)₂* + HNMe₂), at about 10^4 s⁻¹. Its calculated uptake is within tenfold on the two by r²SCAN+rVV10 and optB88-vdW, but at least tenfold faster on HfO₂ by rev-vdW-DF2. It's over 1 s⁻¹ on both by all 3 methods."}}, "run_times": {"about": "Measured hours of all the calculations that this pair draws on, most of which other records share. A card is a GPU.", "programs": ["dft", "dft", "PET-MAD-S 1.6.0", "dft-python", "simple-dftd3 1.7"], "r²SCAN+rVV10": {"core_hours": 3375.64, "card_hours": 0.13}, "rev-vdW-DF2": {"core_hours": 342.48}, "optB88-vdW": {"core_hours": 374.26}, "HSE06-D3(BJ)": {"core_hours": 176.73, "card_hours": 0.13}, "ωB97M-V": {"core_hours": 868.86, "card_hours": 0.28}, "searches, and other runs": {"core_hours": 1850.79, "card_hours": 0.48}}}